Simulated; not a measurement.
{"formula": "La5YIn4", "space_group": "P4/mmm", "property": "plasma frequency and Fermi velocity", "method": {"name": "r²SCAN", "program": "The DFT code and BoltzTraP2 26.3.1", "known_error": "In our tests on 28 metals, its plasma frequencies missed the measured ones by 13% in the median and were mostly too high, most of all in the magnets Fe and FeSn, at 1.7 and 2.6 times the measured."}, "notes": ["BoltzTraP2 interpolated the bands from 455 irreducible k-points. The sums over the Fermi surface are at 300 K, without spin–orbit coupling. The plasma frequency is Drude's, unscreened. All electrons are taken to have one mean free path λ, which isn't calculated. Correlations that make electrons heavier are left out.", "These are the figures of the magnetic order that is given, and can change much with that order."], "caution": "The crystal's structure or ground state is in some doubt; see the notes after the results.", "values": {"plasma_frequency_eV": 2.48, "rms_fermi_velocity_1e5_m_per_s": 3.18, "resistivity_times_mean_free_path_1e-16_ohm_m2": 30.4, "lowest_plasma_frequency_eV": 1.22, "highest_plasma_frequency_eV": 2.91, "resistivity_times_mean_free_path_along_best_axis_1e-16_ohm_m2": 22.2, "resistivity_times_mean_free_path_along_worst_axis_1e-16_ohm_m2": 112}, "structure": {"cell": {"a": 3.964, "c": 20.576}, "sites": [["La", "1a", 0, 0, 0], ["La", "2g", 0, 0, 0.1929], ["La", "2g", 0, 0, 0.3828], ["Y", "1d", 0.5, 0.5, 0.5], ["In", "2h", 0.5, 0.5, 0.096], ["In", "2h", 0.5, 0.5, 0.2902]], "relaxed_in": "r²SCAN", "starting_structure": "a calculated one from the Alexandria database"}, "ground_state": {"method": "r²SCAN", "program": "dft", "energy_above_hull_meV_per_atom": 81, "magnetic_order": "antiferromagnetic"}, "notes_on_the_results": {"notes": ["The plasma frequency is 2.91 eV in the ab plane and 1.22 along c, with a root mean square of 2.48. On their own k-mesh, these sums have 0.75 states per eV and atom at the Fermi level.", "The resistivity times λ is 22.2 × 10⁻¹⁶ Ω m² in the ab plane and 112 along c, with a harmonic mean of 30.4.", "The remaining notes are on the crystal's structure and ground state.", "DFT often gives a metal weak moments that the real one lacks, so this one's may not be real."]}, "run_times": {"this_property": ["r²SCAN single point with band energies, 7 runs (10 atoms, 324 k-points, spin-polarised): from 40 s (bands at 44 k-points) to 2.4 min (bands at 320 k-points) on 16 vCPUs, summing to 10 min.", "BoltzTraP2, band interpolation and Boltzmann transport, 4 runs (10 atoms, 20 bands): from 6 s (44 irreducible k-points) to 13 s (455 irreducible k-points) on 4 vCPUs (AMD EPYC), summing to 37 s.", "Together these used 2.7 vCPU-hours."]}}